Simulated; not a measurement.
{"formula": "CsTi3Bi5", "space_group": "P6/mmm", "property": "the elastic constants, and the bulk, shear and Young's moduli", "method": {"name": "small strains, starting from the crystal as relaxed in r²SCAN+D4", "program": "our DFT code", "run_in": "r²SCAN+D4", "as_run": ["Our DFT code strained the relaxed crystal, in r²SCAN+D4."], "by_quantity": ["bulk modulus: r²SCAN+D4, Hill's mean"], "in_general": "The cell is strained slightly along each independent direction, its atoms are relaxed, and the elastic constants are read from the stresses, in the ground state's own method and magnetic order. The moduli are Hill's means for a dense polycrystal at 0 K. They say how a perfect crystal gives at first, and nothing of when it yields or breaks. Our DFT code, VASP or ABINIT gives the forces and stresses, and our own scripts fit the constants to them. Outside our DFT code they also relax the atoms, and they correct VASP's stress for its cutoff."}, "notes": ["Our DFT code strained the relaxed crystal, in r²SCAN+D4."], "caution": "Some of these results are doubtful; see the notes after them.", "structure": {"cell": {"a": 5.788, "c": 9.565}, "sites": [["Cs", "1a", 0, 0, 0], ["Ti", "3g", 0.5, 0, 0.5], ["Bi", "1b", 0, 0, 0.5], ["Bi", "4h", "1/3", "2/3", 0.2461]], "relaxed_in": "r²SCAN+D4", "starting_structure": "a calculated one from the Open Quantum Materials Database"}, "values": {"bulk_modulus_in_GPa": 29, "shear_modulus_in_GPa": 16, "Young's_modulus_in_GPa": 41}, "notes_on_the_results": {"notes": ["Elastic constants in GPa (atoms relaxed under strains of about 2%, x along a and y in the plane of a and b): C₁₁ = 85.8, C₁₂ = 36.9, C₁₃ = 13.5, C₃₃ = 23.4, C₄₄ = 11.0.", "A polycrystal, by Hill's mean: bulk modulus 28.8 GPa, shear modulus 16.2 GPa, Young's modulus 40.8 GPa, Poisson's ratio 0.26. The crystal is so anisotropic that the mean is only a rough guide, since Reuss's and Voigt's bounds put the bulk modulus between 21.7 and 35.9 GPa.", "A strain moves atoms by up to 0.06 Å, so a constant may depend on the strain's size.", "A scan of these strained cells with the program dftd4 found no sharp step in D4."]}, "run_times": {"this_calculation": ["Our DFT code, r²SCAN+D4 relaxation in a fixed cell for the elastic constants, 5 runs (9 atoms, 1,008 k-points): from 42 s (3 steps) to 3.8 min (4 steps) on 16 vCPUs (Intel Xeon), summing to 9.2 min.", "Our DFT code, r²SCAN+D4 single point for the elastic constants (9 atoms, 1,008 k-points): 11 s on 16 vCPUs (Intel Xeon).", "dftd4, D4 dispersion coefficients under strain (9 atoms): 1 s on 4 vCPUs (Intel Xeon).", "Together these used 2.5 vCPU-hours."]}}